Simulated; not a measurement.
{"formula": "RbK3Ag2Bi2", "space_group": "Pm", "property": "refractive index and optical absorption", "method": {"name": "r²SCAN with spin–orbit coupling, by independent particles, with the shift that would give HSE06's gap without the coupling, and without excitons, local fields or phonons", "program": "dft", "known_error": "In our tests it missed 15 measured gaps of compounds of Tl, Pb or Bi by 0.4 eV on average, mostly too low, and eight refractive indices were 4% too high."}, "notes": ["Each transition is smeared by 0.1 eV, which limits how well an onset is placed.", "The remaining notes are on the crystal's structure and ground state.", "The gap in r²SCAN+rVV10 is typically 20 to 30% too narrow, by our tests.", "With spin–orbit coupling a gap in r²SCAN+rVV10 is usually too narrow, so it needn't be nearer the real one than the gap without."], "caution": "Some of these results are doubtful; see the notes after them.", "structure": {"cell": {"a": 6.645, "b": 6.338, "c": 6.973, "beta": 103.54}, "sites": [["Rb", "1a", 0, 0, 0], ["K", "1a", 0.3536, 0, 0.6623], ["K", "1b", 0.065, 0.5, 0.3446], ["K", "1b", 0.7132, 0.5, 0.6816], ["Ag", "2c", 0.5366, 0.2503, 0.1728], ["Bi", "1a", 0.7977, 0, 0.4505], ["Bi", "1b", 0.2713, 0.5, 0.8982]], "relaxed_in": "r²SCAN+rVV10", "starting_structure": "a calculated one from the Open Quantum Materials Database"}, "values": {"refractive_index_at_long_wavelengths": 2.88, "electronic_permittivity": 8.32, "refractive_index_at_589_nm": 3.72, "refractive_index_at_589_nm_by_polarisation": {"at 35° from a": 2.87, "along b": 3.62, "at 48° from c": 4.5}, "birefringence_at_long_wavelengths": 0.615, "birefringence_at_589_nm": 1.631, "abbe_number": null, "onset_of_direct_absorption_at_1_per_μm_eV": 1.46, "onset_above_band_gap_eV": 0.35, "onset_of_direct_absorption_at_10_per_μm_eV": 1.8, "direct_absorption_at_589_nm_per_μm": 29, "efficiency_of_an_ideal_solar_cell_0.5_μm_thick_by_direct_absorption_percent": 23.0}, "ground_state": {"method": "r²SCAN+rVV10", "program": "dft", "energy_above_hull_meV_per_atom": 1, "magnetic_order": "none"}, "notes_on_the_results": {"notes": ["Every transition is moved up by 0.18 eV, which without the coupling would make the least direct gap 1.57 eV, as in HSE06. The coupling narrows r²SCAN's least direct gap by 0.18 eV, to 1.21 eV, which the shift makes 1.39 eV. It narrows r²SCAN's band gap by 0.24 eV, and the same change turns the 1.35 eV in HSE06 into 1.11 eV.", "The absorption at 589 nm is rough: near that height above the edge, a sum on this k-mesh without the coupling is up to 20% off the converged absorption. The absorption that is given below without the coupling is the converged one.", "Some polarisation reaches 1 per μm at 1.43 eV, and at 1.56 eV all of them do, a spread of 0.13 eV. The first polarisation lies along b and the last at 34° from c, 90° apart.", "Up to 8 eV, the mean ε₂, smoothed by 0.1 eV, has a peak of 13 at 2.6 eV.", "Light of 589 nm lies above the direct gap, so the index there is the real part of a complex one, which we haven't tested and which can change fast with the wavelength. The mean index doesn't rise from 656 nm to 486, where it is 4.11 and 3.34, so it has no Abbe number.", "Sunlight (AM1.5G) offers 44.0 mA/cm² above the band gap of 1.11 eV, of which a film 500 nm thick on a mirror, with no reflection at its front, absorbs 30.9 by direct transitions. With only the radiative loss of a perfect absorber with that gap, a film's efficiency would be 23.0%.", "Without the coupling, by the same functional and shift, absorption would reach 1 per μm at 1.81 eV, which is 0.46 eV above its band gap of 1.35 eV; the spread between polarisations would be 0.09 eV; at 589 nm the absorption would be 9.4 per μm and the index 4.33; a film's efficiency would be 19.5%."]}, "run_times": {"this_property": ["r²SCAN single point, 2 runs (8 atoms): 12 s (36 k-points) and 31 s (150 k-points) on 4 vCPUs (Intel Xeon).", "r²SCAN single point with band energies (8 atoms, 36 k-points, bands at 100 k-points): 9 s on 16 vCPUs (AMD EPYC).", "r²SCAN single point with band energies (8 atoms, 36 k-points, bands at 16 k-points): 35 s on 4 vCPUs (Intel Xeon).", "HSE06 single point (8 atoms, 64 k-points): 41 s on 16 vCPUs (Intel Xeon).", "r²SCAN+SOC single point with band energies (8 atoms, 36 k-points, with a search for the band edges over many further k-points): 26 s on 16 vCPUs (Intel Xeon).", "r²SCAN+SOC single point with independent-particle optics (8 atoms, 144 k-points, 1,152-point k-mesh for the optics, 202 bands): 4.3 min on 16 vCPUs (AMD EPYC).", "r²SCAN single point with independent-particle optics (8 atoms, 144 k-points, 1,152-point k-mesh for the optics, 101 bands): 98 s on 16 vCPUs (Intel Xeon).", "r²SCAN single point with independent-particle optics (8 atoms, 60 k-points, 30-point k-mesh for the optics, 101 bands, k·p interpolation between the k-points): 1.7 min on 4 vCPUs (Intel Xeon).", "Together these used 2.1 vCPU-hours."]}}